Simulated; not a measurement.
{"formula": "MnScInS3", "space_group": "Pnma", "property": "orbital make-up of the electronic states", "method": {"name": "r²SCAN, with Löwdin's projections of the states", "program": "our DFT code", "known_error": "In our tests on 61 crystals, our DFT code and VASP agreed within 0.05 eV on a centre and 1 point on a share nine times in ten, but another choice of orbitals often changes a share by 10 to 60% of itself, and typically moves a centre by 0.1 eV, or by 0.3 for an early metal's d and 0.7 for a metal's p."}, "notes": ["Our DFT code projects the states on free atoms' orbitals, made orthogonal by Löwdin's method, and our own script averages over energy, so counts and shares are approximate.", "A shell's centre is the mean energy of the middle 80% of its filled states, over all its element's atoms, and its marks are the means around their 10% and 90% points. Its count includes its share of the bonds, so a formally empty shell has one too.", "Energies are from the valence-band top, and states are counted down to −12 eV, or −17 for Sc 3d, In 5s, In 5p and S 3p. A shell may have gaps between its marks, so its centre is a mean and needn't be a level. Weight in a distant band can pull a mark far out, and the centre too.", "The shares of the highest filled and the lowest empty state are means over any states that are degenerate with them. Those within 0.3 eV can differ, since a flatter band nearby can outweigh that state.", "The rest of the states lies in shells that aren't named, such as most elements' outer s, or in no orbital, as between the atoms. Most metals' empty p shells aren't projected on, so their neighbours' counts and shares take in part of that weight.", "The d shell of Sc is wide enough to take in part of the neighbours' states, so its weight in the filled states can be too high.", "These states are calculated without spin–orbit coupling, which would split In 5p.", "The remaining notes are on the crystal's structure and ground state.", "r²SCAN can choose the wrong magnetic order, or give one to a crystal that really has none."], "caution": "The crystal's structure or ground state is in some doubt; see the notes after the results.", "structure": {"cell": {"a": 8.94, "b": 3.739, "c": 15.248}, "sites": [["Mn", "4c", 0.2303, 0.25, 0.1369], ["Sc", "4c", 0.3436, 0.25, 0.4387], ["In", "4c", -0.0031, 0.25, 0.6644], ["S", "4c", 0.2067, 0.25, 0.2927], ["S", "4c", 0.3259, 0.25, 0.9894], ["S", "4c", 0.4569, 0.25, 0.6017]], "relaxed_in": "r²SCAN", "starting_structure": "a calculated one from the Open Quantum Materials Database"}, "values": {"filled_shells": {"Mn 3d": {"electrons_per_atom": 5.3, "centre_eV": -3.17, "lower_mark_eV": -4.6, "upper_mark_eV": -1.3}, "Sc 3d": {"electrons_per_atom": 1.6, "centre_eV": null, "lower_mark_eV": null, "upper_mark_eV": -1.4}, "In 5s": {"electrons_per_atom": 1.6, "centre_eV": -3.71, "lower_mark_eV": -7.2, "upper_mark_eV": -0.4}, "In 5p": {"electrons_per_atom": 1.4, "centre_eV": null, "lower_mark_eV": null, "upper_mark_eV": -0.8}, "S 3p": {"electrons_per_atom": 4.8, "centre_eV": -3.31, "lower_mark_eV": -5.3, "upper_mark_eV": -1.5}}, "shares_within_0.3_eV_of_the_valence_band_top_percent": {"S 3p": 36, "Mn 3d": 22, "In 5s": 20, "In 5p": 10, "Sc 3d": 7, "the rest": 5}, "shares_within_0.3_eV_of_the_conduction_band_bottom_percent": {"Sc 3d": 51, "Mn 3d": 23, "In 5p": 8, "S 3p": 7, "In 5s": 1, "the rest": 10}, "shares_of_the_highest_filled_state_percent": {"S 3p": 42, "Mn 3d": 21, "In 5s": 18, "In 5p": 8, "Sc 3d": 6, "the rest": 6}, "shares_of_the_lowest_empty_state_percent": {"Sc 3d": 31, "Mn 3d": 25, "In 5p": 23, "S 3p": 8, "In 5s": 1, "the rest": 14}}, "ground_state": {"method": "r²SCAN", "program": "our DFT code", "energy_above_hull_meV_per_atom": 79, "magnetic_order": "antiferromagnetic"}, "notes_on_the_results": {"notes": ["Part of Sc 3d lies far down, among the s bands, which pull its lower mark down to −10.2 eV, and can pull its centre too, which comes out at −3.64 eV, so neither is given as a value.", "Part of In 5p lies far down, among the s bands, which pull its lower mark down to −13.0 eV, and can pull its centre too, which comes out at −4.58 eV, so neither is given as a value.", "The remaining notes are on the crystal's structure and ground state.", "Without a U, the gap in r²SCAN of a compound with moments on an open d shell can be several times too narrow."]}, "run_times": {"this_property": ["Our DFT code, r²SCAN single point with density of states (48 atoms, 36 k-points, 224-point k-mesh for the density of states, spin-polarised): 9.9 min on 16 vCPUs (Intel Xeon)."]}}